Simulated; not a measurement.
{"material": "amorphous Ta₀.₉Ge₀.₁O₂.₄₅ on GaN", "family": "amorphous insulators on GaN and silicon carbide", "design": {"channel": "GaN", "host": "Ta", "guest": "Ge", "share": 0.1, "nitrogen": 0}, "what": "one periodic stack of amorphous Ta₀.₉Ge₀.₁O₂.₄₅ and GaN(0001), with two interfaces", "formula": "Ga120Ta28Ge3H18N120O85", "method": "Quenched from the melt with the learned potential PET-MAD, and partly relaxed in r²SCAN with the channel's inner planes held. The barriers use this stack's line-up, HSE06 edges for the channel, and dielectric-dependent PBE0 edges for the vibrating glass. The channel is two mirrored halves, whose backs are capped with hydrogen and face each other across a gap.", "check_against_measurements": {"summary": "Barriers for holes were compared with 18 photoemission values from three groups, mostly of simple oxides on GaN. A change of insulator within one group's values was 0.63 eV off, against 1.03 eV for predicting no change, but among the metal oxides alone it was hardly better than predicting no change. Barriers for electrons failed the same check (1.6 eV off, no better than no change), and oxynitrides, the interface's own dipole and the other properties are unchecked.", "properties": {"barrier for holes": {"bar": "missed, with an error in a change of 0.63 eV, where 0.5 was allowed and predicting no change gives 1.03", "least_change_taken_as_resolved": "0.65 eV"}}, "failed": {"barrier for electrons": "an error in a change of 1.63 eV, against a bar of 0.50 and 1.60 for predicting no change"}}, "known_limit": "Against 12 measured cases on GaN and SiC, ten of this method's conduction edges were within about 0.8 eV, as often high as low. MgO's was about 3 eV too low, and that of an oxide of Al and Ti 1.5 eV too high. So a change in the barrier for electrons between insulators was no better than predicting none.", "caveats": ["By our own rule, a cell is partly crystallised if its cations' strongest Bragg peak is over half a perfect crystal's. Glassy ones have 0.15 to 0.4 of it, and some lie between.", "The hybrid's gaps of these glasses can miss those of real films by about 2 eV either way. Silica's is 9.9 eV against a measured 8.9 (Afanas'ev and Stesmans, 2000), and MgO's barriers on GaN are 2.3 eV for holes and 0.1 for electrons, against a measured 1.2 and 2.8 (Supardan and colleagues, 2019)."], "against_photoemission": "This very pair wasn't compared. In the check's Ta₂O₅ on GaN, the insulator's conduction edge over the channel's valence edge is 0.78 eV above one group's measured value, and the barrier for holes is 0.44 eV above one group's measured value. This design may miss by another amount.", "quench_ps": 13.8, "partly_crystallised": false, "strongest_bragg_peak_of_the_cations": 0.304, "barriers_ev": {"electrons": 1.478, "holes": 1.138}, "r2scan_gap_at_one_k_point_ev": 2.423, "largest_force_left_ev_angstrom": 0.117, "structure_from_learned_potential": {"lattice_angstrom": [[9.567, 5.524, 0.0], [-9.567, 5.524, 0.0], [0.0, 0.0, 48.902]], "sites_fractional": [["Ga", 0.0002, 0.5025, 0.5677], ["Ga", 0.1676, 0.8428, 0.5744], ["Ga", 0.9997, 0.0045, 0.5743], ["Ga", 0.169, 0.3358, 0.573], ["Ga", 0.3377, 0.67, 0.5762], ["Ga", 0.3375, 0.1711, 0.5735], ["Ga", 0.5029, 0.5054, 0.5737], ["Ga", 0.6684, 0.8374, 0.5743], ["Ga", 0.4982, 0.0019, 0.571], ["Ga", 0.6683, 0.3329, 0.5748], ["Ga", 0.8305, 0.6713, 0.5742], ["Ga", 0.8285, 0.1628, 0.5706], ["N", 0.1689, 0.672, 0.5623], ["N", 0.3325, 0.0028, 0.5591], ["N", 0.1682, 0.1686, 0.5609], ["N", 0.3346, 0.5037, 0.5603], ["N", 0.5003, 0.8345, 0.5609], ["N", 0.5055, 0.3395, 0.5611], ["N", 0.6662, 0.6707, 0.5599], ["N", 0.8341, 0.9994, 0.5591], ["N", 0.6653, 0.169, 0.5587], ["N", 0.8334, 0.504, 0.5612], ["N", 0.9984, 0.8362, 0.5614], ["N", 0.9988, 0.3339, 0.5606], ["Ga", 0.1696, 0.6697, 0.5208], ["Ga", 0.3332, 0.0007, 0.5201], ["Ga", 0.1668, 0.1663, 0.5209], ["Ga", 0.3343, 0.5011, 0.5209], ["Ga", 0.5005, 0.833, 0.521], ["Ga", 0.5008, 0.3343, 0.5211], ["Ga", 0.6662, 0.6673, 0.5207], ["Ga", 0.8332, 0.9985, 0.5201], ["Ga", 0.666, 0.1671, 0.5198], ["Ga", 0.8312, 0.5003, 0.5204], ["Ga", 0.9996, 0.8339, 0.5213], ["Ga", 0.0002, 0.3321, 0.5199], ["N", 0.0, 0.5, 0.5076], ["N", 0.1667, 0.8333, 0.5076], ["N", 0.0, 0.0, 0.5076], ["N", 0.1667, 0.3333, 0.5076], ["N", 0.3333, 0.6667, 0.5076], ["N", 0.3333, 0.1667, 0.5076], ["N", 0.5, 0.5, 0.5076], ["N", 0.6667, 0.8333, 0.5076], ["N", 0.5, 0.0, 0.5076], ["N", 0.6667, 0.3333, 0.5076], ["N", 0.8333, 0.6667, 0.5076], ["N", 0.8333, 0.1667, 0.5076], ["Ga", 0.0, 0.5, 0.4675], ["Ga", 0.1667, 0.8333, 0.4675], ["Ga", 0.0, 0.0, 0.4675], ["Ga", 0.1667, 0.3333, 0.4675], ["Ga", 0.3333, 0.6667, 0.4675], ["Ga", 0.3333, 0.1667, 0.4675], ["Ga", 0.5, 0.5, 0.4675], ["Ga", 0.6667, 0.8333, 0.4675], ["Ga", 0.5, 0.0, 0.4675], ["Ga", 0.6667, 0.3333, 0.4675], ["Ga", 0.8333, 0.6667, 0.4675], ["Ga", 0.8333, 0.1667, 0.4675], ["N", 0.1667, 0.6667, 0.4544], ["N", 0.3333, 1.0, 0.4544], ["N", 0.1667, 0.1667, 0.4544], ["N", 0.3333, 0.5, 0.4544], ["N", 0.5, 0.8333, 0.4544], ["N", 0.5, 0.3333, 0.4544], ["N", 0.6667, 0.6667, 0.4544], ["N", 0.8333, 1.0, 0.4544], ["N", 0.6667, 0.1667, 0.4544], ["N", 0.8333, 0.5, 0.4544], ["N", 0.0, 0.8333, 0.4544], ["N", 1.0, 0.3333, 0.4544], ["Ga", 0.1667, 0.6667, 0.4144], ["Ga", 0.3333, 1.0, 0.4144], ["Ga", 0.1667, 0.1667, 0.4144], ["Ga", 0.3333, 0.5, 0.4144], ["Ga", 0.5, 0.8333, 0.4144], ["Ga", 0.5, 0.3333, 0.4144], ["Ga", 0.6667, 0.6667, 0.4144], ["Ga", 0.8333, 1.0, 0.4144], ["Ga", 0.6667, 0.1667, 0.4144], ["Ga", 0.8333, 0.5, 0.4144], ["Ga", 0.0, 0.8333, 0.4144], ["Ga", 1.0, 0.3333, 0.4144], ["N", 0.0, 0.5, 0.4013], ["N", 0.1667, 0.8333, 0.4013], ["N", 0.0, 0.0, 0.4013], ["N", 0.1667, 0.3333, 0.4013], ["N", 0.3333, 0.6667, 0.4013], ["N", 0.3333, 0.1667, 0.4013], ["N", 0.5, 0.5, 0.4013], ["N", 0.6667, 0.8333, 0.4013], ["N", 0.5, 0.0, 0.4013], ["N", 0.6667, 0.3333, 0.4013], ["N", 0.8333, 0.6667, 0.4013], ["N", 0.8333, 0.1667, 0.4013], ["Ga", 0.0, 0.5, 0.3613], ["Ga", 0.1667, 0.8333, 0.3613], ["Ga", 0.0, 0.0, 0.3613], ["Ga", 0.1667, 0.3333, 0.3613], ["Ga", 0.3333, 0.6667, 0.3613], ["Ga", 0.3333, 0.1667, 0.3613], ["Ga", 0.5, 0.5, 0.3613], ["Ga", 0.6667, 0.8333, 0.3613], ["Ga", 0.5, 0.0, 0.3613], ["Ga", 0.6667, 0.3333, 0.3613], ["Ga", 0.8333, 0.6667, 0.3613], ["Ga", 0.8333, 0.1667, 0.3613], ["N", 0.1667, 0.6667, 0.3482], ["N", 0.3333, 1.0, 0.3482], ["N", 0.1667, 0.1667, 0.3482], ["N", 0.3333, 0.5, 0.3482], ["N", 0.5, 0.8333, 0.3482], ["N", 0.5, 0.3333, 0.3482], ["N", 0.6667, 0.6667, 0.3482], ["N", 0.8333, 1.0, 0.3482], ["N", 0.6667, 0.1667, 0.3482], ["N", 0.8333, 0.5, 0.3482], ["N", 0.0, 0.8333, 0.3482], ["N", 1.0, 0.3333, 0.3482], ["H", 0.3333, 1.0, 0.3274], ["H", 0.1667, 0.1667, 0.3274], ["H", 0.3333, 0.5, 0.3274], ["H", 0.5, 0.8333, 0.3274], ["H", 0.6667, 0.6667, 0.3274], ["H", 0.6667, 0.1667, 0.3274], ["H", 0.8333, 0.5, 0.3274], ["H", 0.0, 0.8333, 0.3274], ["H", 1.0, 0.3333, 0.3274], ["Ga", 0.9993, 0.4971, 0.0011], ["Ga", 0.1692, 0.8284, 0.9998], ["Ga", 0.9976, 0.9961, 0.9996], ["Ga", 0.1624, 0.3268, 0.0008], ["Ga", 0.3344, 0.6622, 0.0012], ["Ga", 0.3315, 0.1647, 0.0014], ["Ga", 0.4969, 0.4944, 0.0005], ["Ga", 0.6675, 0.8296, 0.9991], ["Ga", 0.5005, 0.9993, 0.0001], ["Ga", 0.6635, 0.331, 0.0021], ["Ga", 0.8323, 0.666, 0.0009], ["Ga", 0.8329, 0.1629, 0.0012], ["N", 0.167, 0.6615, 0.0136], ["N", 0.3331, 0.9979, 0.0131], ["N", 0.1617, 0.1603, 0.0139], ["N", 0.3296, 0.4942, 0.0135], ["N", 0.5022, 0.8323, 0.013], ["N", 0.4985, 0.331, 0.0144], ["N", 0.6645, 0.6619, 0.0132], ["N", 0.8309, 0.9942, 0.0136], ["N", 0.6661, 0.1647, 0.013], ["N", 0.833, 0.4997, 0.0137], ["N", 0.0023, 0.8308, 0.0123], ["N", 0.9987, 0.3315, 0.0137], ["Ga", 0.1668, 0.666, 0.0533], ["Ga", 0.3334, 0.9998, 0.053], ["Ga", 0.1657, 0.1656, 0.0533], ["Ga", 0.3327, 0.4991, 0.0532], ["Ga", 0.5011, 0.8335, 0.0529], ["Ga", 0.4998, 0.3335, 0.0537], ["Ga", 0.6663, 0.6662, 0.053], ["Ga", 0.833, 0.9987, 0.0531], ["Ga", 0.6666, 0.1661, 0.0532], ["Ga", 0.8336, 0.5004, 0.0534], ["Ga", 0.0008, 0.8335, 0.0527], ["Ga", 0.0002, 0.3334, 0.0533], ["N", 0.0, 0.5, 0.0662], ["N", 0.1667, 0.8333, 0.0662], ["N", 0.0, 0.0, 0.0662], ["N", 0.1667, 0.3333, 0.0662], ["N", 0.3333, 0.6667, 0.0662], ["N", 0.3333, 0.1667, 0.0662], ["N", 0.5, 0.5, 0.0662], ["N", 0.6667, 0.8333, 0.0662], ["N", 0.5, 0.0, 0.0662], ["N", 0.6667, 0.3333, 0.0662], ["N", 0.8333, 0.6667, 0.0662], ["N", 0.8333, 0.1667, 0.0662], ["Ga", 0.0, 0.5, 0.1062], ["Ga", 0.1667, 0.8333, 0.1062], ["Ga", 0.0, 0.0, 0.1062], ["Ga", 0.1667, 0.3333, 0.1062], ["Ga", 0.3333, 0.6667, 0.1062], ["Ga", 0.3333, 0.1667, 0.1062], ["Ga", 0.5, 0.5, 0.1062], ["Ga", 0.6667, 0.8333, 0.1062], ["Ga", 0.5, 0.0, 0.1062], ["Ga", 0.6667, 0.3333, 0.1062], ["Ga", 0.8333, 0.6667, 0.1062], ["Ga", 0.8333, 0.1667, 0.1062], ["N", 0.1667, 0.6667, 0.1193], ["N", 0.3333, 1.0, 0.1193], ["N", 0.1667, 0.1667, 0.1193], ["N", 0.3333, 0.5, 0.1193], ["N", 0.5, 0.8333, 0.1193], ["N", 0.5, 0.3333, 0.1193], ["N", 0.6667, 0.6667, 0.1193], ["N", 0.8333, 1.0, 0.1193], ["N", 0.6667, 0.1667, 0.1193], ["N", 0.8333, 0.5, 0.1193], ["N", 0.0, 0.8333, 0.1193], ["N", 1.0, 0.3333, 0.1193], ["Ga", 0.1667, 0.6667, 0.1593], ["Ga", 0.3333, 1.0, 0.1593], ["Ga", 0.1667, 0.1667, 0.1593], ["Ga", 0.3333, 0.5, 0.1593], ["Ga", 0.5, 0.8333, 0.1593], ["Ga", 0.5, 0.3333, 0.1593], ["Ga", 0.6667, 0.6667, 0.1593], ["Ga", 0.8333, 1.0, 0.1593], ["Ga", 0.6667, 0.1667, 0.1593], ["Ga", 0.8333, 0.5, 0.1593], ["Ga", 0.0, 0.8333, 0.1593], ["Ga", 1.0, 0.3333, 0.1593], ["N", 0.0, 0.5, 0.1724], ["N", 0.1667, 0.8333, 0.1724], ["N", 0.0, 0.0, 0.1724], ["N", 0.1667, 0.3333, 0.1724], ["N", 0.3333, 0.6667, 0.1724], ["N", 0.3333, 0.1667, 0.1724], ["N", 0.5, 0.5, 0.1724], ["N", 0.6667, 0.8333, 0.1724], ["N", 0.5, 0.0, 0.1724], ["N", 0.6667, 0.3333, 0.1724], ["N", 0.8333, 0.6667, 0.1724], ["N", 0.8333, 0.1667, 0.1724], ["Ga", 0.0, 0.5, 0.2124], ["Ga", 0.1667, 0.8333, 0.2124], ["Ga", 0.0, 0.0, 0.2124], ["Ga", 0.1667, 0.3333, 0.2124], ["Ga", 0.3333, 0.6667, 0.2124], ["Ga", 0.3333, 0.1667, 0.2124], ["Ga", 0.5, 0.5, 0.2124], ["Ga", 0.6667, 0.8333, 0.2124], ["Ga", 0.5, 0.0, 0.2124], ["Ga", 0.6667, 0.3333, 0.2124], ["Ga", 0.8333, 0.6667, 0.2124], ["Ga", 0.8333, 0.1667, 0.2124], ["N", 0.1667, 0.6667, 0.2255], ["N", 0.3333, 1.0, 0.2255], ["N", 0.1667, 0.1667, 0.2255], ["N", 0.3333, 0.5, 0.2255], ["N", 0.5, 0.8333, 0.2255], ["N", 0.5, 0.3333, 0.2255], ["N", 0.6667, 0.6667, 0.2255], ["N", 0.8333, 1.0, 0.2255], ["N", 0.6667, 0.1667, 0.2255], ["N", 0.8333, 0.5, 0.2255], ["N", 0.0, 0.8333, 0.2255], ["N", 1.0, 0.3333, 0.2255], ["H", 0.3333, 1.0, 0.2464], ["H", 0.1667, 0.1667, 0.2464], ["H", 0.3333, 0.5, 0.2464], ["H", 0.5, 0.8333, 0.2464], ["H", 0.6667, 0.6667, 0.2464], ["H", 0.6667, 0.1667, 0.2464], ["H", 0.8333, 0.5, 0.2464], ["H", 0.0, 0.8333, 0.2464], ["H", 1.0, 0.3333, 0.2464], ["Ta", 0.3293, 0.1846, 0.8785], ["Ta", 0.3642, 0.0479, 0.7435], ["O", 0.0536, 0.5962, 0.8954], ["Ta", 0.3271, 0.0234, 0.6331], ["O", 0.2933, 0.122, 0.7179], ["O", 0.964, 0.7918, 0.9124], ["O", 0.9762, 0.2223, 0.7406], ["O", 0.8203, 0.0376, 0.785], ["O", 0.6924, 0.3047, 0.6896], ["O", 0.8633, 0.8144, 0.7643], ["O", 0.7468, 0.4714, 0.7802], ["O", 0.7311, 0.1057, 0.6519], ["O", 0.9982, 0.5857, 0.8089], ["O", 0.2377, 0.5422, 0.6592], ["O", 0.7255, 0.5307, 0.7213], ["O", 0.382, 0.8829, 0.7536], ["Ta", 0.9839, 0.1647, 0.9384], ["O", 0.5226, 0.1275, 0.6533], ["O", 0.1605, 0.2647, 0.7002], ["O", 0.8347, 0.3944, 0.8471], ["Ge", 0.0287, 0.9453, 0.7515], ["O", 0.399, 0.6491, 0.7443], ["O", 0.3699, 0.4901, 0.9186], ["O", 0.1518, 0.1942, 0.9188], ["Ta", 0.8424, 0.8313, 0.935], ["O", 0.1508, 0.298, 0.9631], ["O", 0.4951, 0.0175, 0.6086], ["O", 0.4683, 0.4891, 0.9632], ["O", 0.192, 0.0025, 0.8843], ["O", 0.2287, 0.5849, 0.8452], ["Ta", 0.3693, 0.5536, 0.7797], ["O", 0.4864, 0.4696, 0.7645], ["Ta", 0.6586, 0.2163, 0.8572], ["O", 0.7868, 0.1191, 0.6067], ["Ta", 0.3016, 0.2366, 0.6857], ["O", 0.8372, 0.6658, 0.9611], ["O", 0.7686, 0.2084, 0.8848], ["O", 0.5056, 0.5297, 0.6115], ["O", 0.8027, 0.4397, 0.911], ["O", 0.7044, 0.3182, 0.611], ["Ta", 0.6747, 0.6718, 0.6363], ["O", 0.5311, 0.2546, 0.8722], ["O", 0.9683, 0.9801, 0.7201], ["O", 0.6707, 0.3553, 0.9645], ["O", 0.2694, 0.6418, 0.7931], ["O", 0.2525, 0.0778, 0.663], ["O", 0.0807, 0.0904, 0.7729], ["Ge", 0.6546, 0.4402, 0.6899], ["O", 0.9563, 0.1053, 0.6663], ["O", 0.1615, 0.9084, 0.7498], ["O", 0.4934, 0.9895, 0.9619], ["O", 0.1986, 0.3863, 0.7711], ["O", 0.3652, 0.6797, 0.9634], ["O", 0.053, 0.3616, 0.8669], ["Ta", 0.9414, 0.3941, 0.8903], ["O", 0.687, 0.8407, 0.612], ["O", 0.0824, 0.264, 0.8177], ["Ta", 0.6272, 0.1067, 0.686], ["O", 0.5448, 0.2427, 0.7448], ["Ta", 0.7217, 0.8631, 0.7697], ["O", 0.3347, 0.1968, 0.9652], ["O", 0.7968, 0.6626, 0.6108], ["O", 0.9817, 0.3169, 0.9202], ["O", 0.2732, 0.3092, 0.8663], ["O", 0.9732, 0.4943, 0.9633], ["O", 0.1807, 0.36, 0.6097], ["O", 0.899, 0.3106, 0.7896], ["O", 0.3057, 0.7174, 0.6998], ["O", 0.4082, 0.2584, 0.9132], ["O", 0.3438, 0.6576, 0.613], ["O", 0.1217, 0.7676, 0.8532], ["O", 0.1844, 0.8939, 0.6101], ["Ta", 0.3776, 0.7389, 0.6635], ["O", 0.544, 0.8907, 0.6837], ["Ta", 0.8412, 0.0096, 0.635], ["O", 0.9799, 0.0319, 0.6111], ["O", 0.36, 0.4803, 0.817], ["Ta", 0.1135, 0.7934, 0.8908], ["Ta", 0.4255, 0.0744, 0.816], ["O", 0.6742, 0.6881, 0.9176], ["Ta", 0.2064, 0.395, 0.8418], ["O", 0.7868, 0.1256, 0.7036], ["Ge", 0.6524, 0.1525, 0.6242], ["Ta", 0.9652, 0.1345, 0.7054], ["Ta", 0.823, 0.4933, 0.9469], ["Ta", 0.4498, 0.817, 0.7257], ["O", 0.3178, 0.8526, 0.6495], ["O", 0.6904, 0.5469, 0.6619], ["O", 0.482, 0.0281, 0.7139], ["Ta", 0.6168, 0.4275, 0.7518], ["O", 0.503, 0.662, 0.6534], ["O", 0.3637, 0.1747, 0.6102], ["O", 0.8634, 0.993, 0.9178], ["O", 0.5717, 0.7291, 0.789], ["O", 0.4753, 0.7868, 0.9196], ["O", 0.3333, 0.1316, 0.8382], ["Ta", 0.3187, 0.313, 0.9396], ["Ta", 0.36, 0.8352, 0.9435], ["O", 0.7929, 0.8416, 0.6553], ["O", 0.9734, 0.9796, 0.9617], ["Ta", 0.5058, 0.6516, 0.9359], ["O", 0.3812, 0.1083, 0.781], ["O", 0.54, 0.0372, 0.8434], ["Ta", 0.0208, 0.2231, 0.7779], ["O", 0.6462, 0.881, 0.7369], ["O", 0.2806, 0.8556, 0.91], ["O", 0.203, 0.8077, 0.9638], ["O", 0.31, 0.8814, 0.8136], ["O", 0.6753, 0.796, 0.9619], ["Ta", 0.8303, 0.4076, 0.8067], ["O", 0.8581, 0.1564, 0.9648], ["Ta", 0.1845, 0.6904, 0.8222], ["O", 0.4801, 0.3689, 0.7006], ["O", 0.6302, 0.2528, 0.8157], ["O", 0.3424, 0.3546, 0.655], ["Ta", 0.3234, 0.4869, 0.6323]]}, "structure_after_r2scan": {"lattice_angstrom": [[9.567, 5.524, 0.0], [-9.567, 5.524, 0.0], [0.0, 0.0, 48.902]], "sites_fractional": [["Ga", 0.9998, 0.5017, 0.5681], ["Ga", 0.1677, 0.8406, 0.5748], ["Ga", 0.999, 0.0039, 0.5747], ["Ga", 0.1682, 0.3353, 0.5733], ["Ga", 0.3353, 0.6675, 0.5736], ["Ga", 0.3366, 0.1698, 0.5736], ["Ga", 0.501, 0.5048, 0.574], ["Ga", 0.6673, 0.8362, 0.5743], ["Ga", 0.4969, 0.0, 0.5712], ["Ga", 0.668, 0.3313, 0.5752], ["Ga", 0.8294, 0.6701, 0.5744], ["Ga", 0.8292, 0.1631, 0.5717], ["N", 0.1667, 0.6711, 0.5614], ["N", 0.3317, 0.0016, 0.5593], ["N", 0.1676, 0.1679, 0.5611], ["N", 0.3337, 0.5004, 0.5596], ["N", 0.5004, 0.8342, 0.5604], ["N", 0.505, 0.3387, 0.5616], ["N", 0.6652, 0.6696, 0.56], ["N", 0.8335, 0.9998, 0.5595], ["N", 0.6654, 0.1673, 0.5592], ["N", 0.8324, 0.5026, 0.5614], ["N", 0.9986, 0.8355, 0.5618], ["N", 0.9984, 0.3333, 0.5606], ["Ga", 0.1686, 0.6693, 0.5205], ["Ga", 0.333, 0.0004, 0.5202], ["Ga", 0.1667, 0.1662, 0.5211], ["Ga", 0.3341, 0.5, 0.5205], ["Ga", 0.501, 0.8335, 0.5207], ["Ga", 0.5008, 0.3344, 0.5214], ["Ga", 0.6659, 0.6672, 0.5208], ["Ga", 0.8332, 0.9989, 0.5204], ["Ga", 0.6662, 0.1669, 0.5201], ["Ga", 0.8311, 0.5003, 0.5206], ["Ga", 0.9997, 0.834, 0.5215], ["Ga", 0.0, 0.332, 0.52], ["N", 0.0, 0.5, 0.5076], ["N", 0.1667, 0.8333, 0.5076], ["N", 0.0, 0.0, 0.5076], ["N", 0.1667, 0.3333, 0.5076], ["N", 0.3333, 0.6667, 0.5076], ["N", 0.3333, 0.1667, 0.5076], ["N", 0.5, 0.5, 0.5076], ["N", 0.6667, 0.8333, 0.5076], ["N", 0.5, 0.0, 0.5076], ["N", 0.6667, 0.3333, 0.5076], ["N", 0.8333, 0.6667, 0.5076], ["N", 0.8333, 0.1667, 0.5076], ["Ga", 0.0, 0.5, 0.4675], ["Ga", 0.1667, 0.8333, 0.4675], ["Ga", 0.0, 0.0, 0.4675], ["Ga", 0.1667, 0.3333, 0.4675], ["Ga", 0.3333, 0.6667, 0.4675], ["Ga", 0.3333, 0.1667, 0.4675], ["Ga", 0.5, 0.5, 0.4675], ["Ga", 0.6667, 0.8333, 0.4675], ["Ga", 0.5, 0.0, 0.4675], ["Ga", 0.6667, 0.3333, 0.4675], ["Ga", 0.8333, 0.6667, 0.4675], ["Ga", 0.8333, 0.1667, 0.4675], ["N", 0.1667, 0.6667, 0.4544], ["N", 0.3333, 1.0, 0.4544], ["N", 0.1667, 0.1667, 0.4544], ["N", 0.3333, 0.5, 0.4544], ["N", 0.5, 0.8333, 0.4544], ["N", 0.5, 0.3333, 0.4544], ["N", 0.6667, 0.6667, 0.4544], ["N", 0.8333, 1.0, 0.4544], ["N", 0.6667, 0.1667, 0.4544], ["N", 0.8333, 0.5, 0.4544], ["N", 0.0, 0.8333, 0.4544], ["N", 1.0, 0.3333, 0.4544], ["Ga", 0.1667, 0.6667, 0.4144], ["Ga", 0.3333, 1.0, 0.4144], ["Ga", 0.1667, 0.1667, 0.4144], ["Ga", 0.3333, 0.5, 0.4144], ["Ga", 0.5, 0.8333, 0.4144], ["Ga", 0.5, 0.3333, 0.4144], ["Ga", 0.6667, 0.6667, 0.4144], ["Ga", 0.8333, 1.0, 0.4144], ["Ga", 0.6667, 0.1667, 0.4144], ["Ga", 0.8333, 0.5, 0.4144], ["Ga", 0.0, 0.8333, 0.4144], ["Ga", 1.0, 0.3333, 0.4144], ["N", 0.0, 0.5, 0.4013], ["N", 0.1667, 0.8333, 0.4013], ["N", 0.0, 0.0, 0.4013], ["N", 0.1667, 0.3333, 0.4013], ["N", 0.3333, 0.6667, 0.4013], ["N", 0.3333, 0.1667, 0.4013], ["N", 0.5, 0.5, 0.4013], ["N", 0.6667, 0.8333, 0.4013], ["N", 0.5, 0.0, 0.4013], ["N", 0.6667, 0.3333, 0.4013], ["N", 0.8333, 0.6667, 0.4013], ["N", 0.8333, 0.1667, 0.4013], ["Ga", 0.0, 0.5, 0.3613], ["Ga", 0.1667, 0.8333, 0.3613], ["Ga", 0.0, 0.0, 0.3613], ["Ga", 0.1667, 0.3333, 0.3613], ["Ga", 0.3333, 0.6667, 0.3613], ["Ga", 0.3333, 0.1667, 0.3613], ["Ga", 0.5, 0.5, 0.3613], ["Ga", 0.6667, 0.8333, 0.3613], ["Ga", 0.5, 0.0, 0.3613], ["Ga", 0.6667, 0.3333, 0.3613], ["Ga", 0.8333, 0.6667, 0.3613], ["Ga", 0.8333, 0.1667, 0.3613], ["N", 0.1667, 0.6667, 0.3482], ["N", 0.3333, 1.0, 0.3482], ["N", 0.1667, 0.1667, 0.3482], ["N", 0.3333, 0.5, 0.3482], ["N", 0.5, 0.8333, 0.3482], ["N", 0.5, 0.3333, 0.3482], ["N", 0.6667, 0.6667, 0.3482], ["N", 0.8333, 1.0, 0.3482], ["N", 0.6667, 0.1667, 0.3482], ["N", 0.8333, 0.5, 0.3482], ["N", 0.0, 0.8333, 0.3482], ["N", 1.0, 0.3333, 0.3482], ["H", 0.3333, 1.0, 0.3274], ["H", 0.1667, 0.1667, 0.3274], ["H", 0.3333, 0.5, 0.3274], ["H", 0.5, 0.8333, 0.3274], ["H", 0.6667, 0.6667, 0.3274], ["H", 0.6667, 0.1667, 0.3274], ["H", 0.8333, 0.5, 0.3274], ["H", 0.0, 0.8333, 0.3274], ["H", 1.0, 0.3333, 0.3274], ["Ga", 0.0004, 0.4987, 0.0009], ["Ga", 0.1706, 0.8303, 0.9996], ["Ga", 0.9992, 0.9983, 0.9994], ["Ga", 0.1638, 0.3291, 0.0007], ["Ga", 0.3355, 0.6644, 0.0012], ["Ga", 0.3329, 0.1669, 0.0012], ["Ga", 0.4989, 0.4969, 0.0006], ["Ga", 0.6689, 0.8315, 0.9992], ["Ga", 0.5017, 0.0011, 0.0003], ["Ga", 0.6649, 0.3329, 0.0017], ["Ga", 0.8338, 0.668, 0.0006], ["Ga", 0.8345, 0.1648, 0.0007], ["N", 0.1681, 0.6633, 0.0135], ["N", 0.3343, 0.0, 0.0131], ["N", 0.1632, 0.1625, 0.0137], ["N", 0.3313, 0.4963, 0.0135], ["N", 0.5035, 0.8341, 0.013], ["N", 0.5001, 0.333, 0.0142], ["N", 0.6664, 0.6641, 0.0132], ["N", 0.8326, 0.9964, 0.0134], ["N", 0.668, 0.1668, 0.0129], ["N", 0.8342, 0.5016, 0.0137], ["N", 0.0036, 0.8326, 0.0122], ["N", 0.9999, 0.3332, 0.0136], ["Ga", 0.1668, 0.6662, 0.0532], ["Ga", 0.3334, 0.0, 0.0529], ["Ga", 0.1657, 0.1658, 0.0532], ["Ga", 0.3328, 0.4993, 0.0532], ["Ga", 0.5012, 0.8338, 0.0529], ["Ga", 0.4999, 0.3336, 0.0536], ["Ga", 0.6666, 0.6665, 0.053], ["Ga", 0.8331, 0.9991, 0.053], ["Ga", 0.6669, 0.1664, 0.0531], ["Ga", 0.8336, 0.5007, 0.0533], ["Ga", 0.0009, 0.8337, 0.0526], ["Ga", 0.0003, 0.3336, 0.0532], ["N", 0.0, 0.5, 0.0662], ["N", 0.1667, 0.8333, 0.0662], ["N", 0.0, 0.0, 0.0662], ["N", 0.1667, 0.3333, 0.0662], ["N", 0.3333, 0.6667, 0.0662], ["N", 0.3333, 0.1667, 0.0662], ["N", 0.5, 0.5, 0.0662], ["N", 0.6667, 0.8333, 0.0662], ["N", 0.5, 0.0, 0.0662], ["N", 0.6667, 0.3333, 0.0662], ["N", 0.8333, 0.6667, 0.0662], ["N", 0.8333, 0.1667, 0.0662], ["Ga", 0.0, 0.5, 0.1062], ["Ga", 0.1667, 0.8333, 0.1062], ["Ga", 0.0, 0.0, 0.1062], ["Ga", 0.1667, 0.3333, 0.1062], ["Ga", 0.3333, 0.6667, 0.1062], ["Ga", 0.3333, 0.1667, 0.1062], ["Ga", 0.5, 0.5, 0.1062], ["Ga", 0.6667, 0.8333, 0.1062], ["Ga", 0.5, 0.0, 0.1062], ["Ga", 0.6667, 0.3333, 0.1062], ["Ga", 0.8333, 0.6667, 0.1062], ["Ga", 0.8333, 0.1667, 0.1062], ["N", 0.1667, 0.6667, 0.1193], ["N", 0.3333, 1.0, 0.1193], ["N", 0.1667, 0.1667, 0.1193], ["N", 0.3333, 0.5, 0.1193], ["N", 0.5, 0.8333, 0.1193], ["N", 0.5, 0.3333, 0.1193], ["N", 0.6667, 0.6667, 0.1193], ["N", 0.8333, 1.0, 0.1193], ["N", 0.6667, 0.1667, 0.1193], ["N", 0.8333, 0.5, 0.1193], ["N", 0.0, 0.8333, 0.1193], ["N", 1.0, 0.3333, 0.1193], ["Ga", 0.1667, 0.6667, 0.1593], ["Ga", 0.3333, 1.0, 0.1593], ["Ga", 0.1667, 0.1667, 0.1593], ["Ga", 0.3333, 0.5, 0.1593], ["Ga", 0.5, 0.8333, 0.1593], ["Ga", 0.5, 0.3333, 0.1593], ["Ga", 0.6667, 0.6667, 0.1593], ["Ga", 0.8333, 1.0, 0.1593], ["Ga", 0.6667, 0.1667, 0.1593], ["Ga", 0.8333, 0.5, 0.1593], ["Ga", 0.0, 0.8333, 0.1593], ["Ga", 1.0, 0.3333, 0.1593], ["N", 0.0, 0.5, 0.1724], ["N", 0.1667, 0.8333, 0.1724], ["N", 0.0, 0.0, 0.1724], ["N", 0.1667, 0.3333, 0.1724], ["N", 0.3333, 0.6667, 0.1724], ["N", 0.3333, 0.1667, 0.1724], ["N", 0.5, 0.5, 0.1724], ["N", 0.6667, 0.8333, 0.1724], ["N", 0.5, 0.0, 0.1724], ["N", 0.6667, 0.3333, 0.1724], ["N", 0.8333, 0.6667, 0.1724], ["N", 0.8333, 0.1667, 0.1724], ["Ga", 0.0, 0.5, 0.2124], ["Ga", 0.1667, 0.8333, 0.2124], ["Ga", 0.0, 0.0, 0.2124], ["Ga", 0.1667, 0.3333, 0.2124], ["Ga", 0.3333, 0.6667, 0.2124], ["Ga", 0.3333, 0.1667, 0.2124], ["Ga", 0.5, 0.5, 0.2124], ["Ga", 0.6667, 0.8333, 0.2124], ["Ga", 0.5, 0.0, 0.2124], ["Ga", 0.6667, 0.3333, 0.2124], ["Ga", 0.8333, 0.6667, 0.2124], ["Ga", 0.8333, 0.1667, 0.2124], ["N", 0.1667, 0.6667, 0.2255], ["N", 0.3333, 1.0, 0.2255], ["N", 0.1667, 0.1667, 0.2255], ["N", 0.3333, 0.5, 0.2255], ["N", 0.5, 0.8333, 0.2255], ["N", 0.5, 0.3333, 0.2255], ["N", 0.6667, 0.6667, 0.2255], ["N", 0.8333, 1.0, 0.2255], ["N", 0.6667, 0.1667, 0.2255], ["N", 0.8333, 0.5, 0.2255], ["N", 0.0, 0.8333, 0.2255], ["N", 1.0, 0.3333, 0.2255], ["H", 0.3333, 1.0, 0.2464], ["H", 0.1667, 0.1667, 0.2464], ["H", 0.3333, 0.5, 0.2464], ["H", 0.5, 0.8333, 0.2464], ["H", 0.6667, 0.6667, 0.2464], ["H", 0.6667, 0.1667, 0.2464], ["H", 0.8333, 0.5, 0.2464], ["H", 0.0, 0.8333, 0.2464], ["H", 1.0, 0.3333, 0.2464], ["Ta", 0.3365, 0.1953, 0.8789], ["Ta", 0.3631, 0.0676, 0.7439], ["O", 0.0552, 0.6047, 0.8954], ["Ta", 0.3277, 0.0196, 0.6337], ["O", 0.2853, 0.136, 0.7188], ["O", 0.9679, 0.8001, 0.9125], ["O", 0.9758, 0.2314, 0.7415], ["O", 0.8374, 0.0609, 0.7899], ["O", 0.6998, 0.3153, 0.6885], ["O", 0.8633, 0.834, 0.7645], ["O", 0.7602, 0.4887, 0.7805], ["O", 0.7033, 0.0723, 0.6523], ["O", 0.0066, 0.5989, 0.8109], ["O", 0.2313, 0.5511, 0.6596], ["O", 0.7204, 0.5389, 0.7202], ["O", 0.3903, 0.9105, 0.755], ["Ta", 0.9869, 0.1706, 0.9378], ["O", 0.5245, 0.1376, 0.653], ["O", 0.1592, 0.2775, 0.6992], ["O", 0.8385, 0.4042, 0.8484], ["Ge", 0.0298, 0.9601, 0.7514], ["O", 0.4239, 0.6719, 0.7452], ["O", 0.3698, 0.4967, 0.919], ["O", 0.1558, 0.1987, 0.919], ["Ta", 0.8452, 0.8372, 0.9349], ["O", 0.1534, 0.3044, 0.9631], ["O", 0.4948, 0.0148, 0.6087], ["O", 0.4741, 0.4951, 0.9633], ["O", 0.2008, 0.014, 0.8853], ["O", 0.2461, 0.6068, 0.8453], ["Ta", 0.3795, 0.5724, 0.7802], ["O", 0.4986, 0.4897, 0.7654], ["Ta", 0.6651, 0.2204, 0.8572], ["O", 0.7966, 0.1292, 0.6085], ["Ta", 0.2955, 0.2398, 0.684], ["O", 0.8393, 0.6693, 0.9611], ["O", 0.7788, 0.2116, 0.8839], ["O", 0.4994, 0.5327, 0.6117], ["O", 0.8057, 0.4412, 0.911], ["O", 0.7015, 0.3138, 0.6114], ["Ta", 0.6685, 0.6727, 0.6357], ["O", 0.5359, 0.2522, 0.8737], ["O", 0.9722, 0.9953, 0.7197], ["O", 0.6733, 0.3577, 0.9643], ["O", 0.2757, 0.6578, 0.7926], ["O", 0.2514, 0.0763, 0.663], ["O", 0.0881, 0.1079, 0.7725], ["Ge", 0.6531, 0.4441, 0.6893], ["O", 0.9523, 0.1101, 0.6664], ["O", 0.1614, 0.9208, 0.7505], ["O", 0.4965, 0.9943, 0.9622], ["O", 0.2081, 0.4057, 0.7708], ["O", 0.3673, 0.6837, 0.9634], ["O", 0.0655, 0.381, 0.8665], ["Ta", 0.9462, 0.4021, 0.8897], ["O", 0.6821, 0.84, 0.6119], ["O", 0.0994, 0.285, 0.8178], ["Ta", 0.6253, 0.1152, 0.6861], ["O", 0.5453, 0.2608, 0.7451], ["Ta", 0.7295, 0.889, 0.7738], ["O", 0.3366, 0.2005, 0.965], ["O", 0.7912, 0.6615, 0.6108], ["O", 0.9884, 0.3234, 0.9195], ["O", 0.2884, 0.3267, 0.8662], ["O", 0.9745, 0.4972, 0.9632], ["O", 0.1756, 0.3589, 0.6099], ["O", 0.9094, 0.3297, 0.7903], ["O", 0.3014, 0.7228, 0.7051], ["O", 0.4171, 0.275, 0.9132], ["O", 0.3296, 0.6494, 0.6099], ["O", 0.1323, 0.7835, 0.8538], ["O", 0.1897, 0.8808, 0.6113], ["Ta", 0.3753, 0.7379, 0.6697], ["O", 0.5471, 0.8892, 0.6904], ["Ta", 0.8415, 0.0073, 0.6358], ["O", 0.9775, 0.0237, 0.6115], ["O", 0.3723, 0.4987, 0.8168], ["Ta", 0.1193, 0.803, 0.8912], ["Ta", 0.432, 0.091, 0.8157], ["O", 0.6766, 0.6922, 0.9177], ["Ta", 0.2215, 0.4143, 0.8423], ["O", 0.7898, 0.1443, 0.7026], ["Ge", 0.6508, 0.1482, 0.6248], ["Ta", 0.9675, 0.15, 0.7058], ["Ta", 0.825, 0.4966, 0.9467], ["Ta", 0.4598, 0.8389, 0.7285], ["O", 0.3356, 0.86, 0.6528], ["O", 0.6843, 0.5497, 0.6614], ["O", 0.4782, 0.0463, 0.713], ["Ta", 0.6269, 0.4459, 0.7527], ["O", 0.4956, 0.6677, 0.654], ["O", 0.3567, 0.1656, 0.6103], ["O", 0.8656, 0.9985, 0.9176], ["O", 0.578, 0.7496, 0.7918], ["O", 0.4804, 0.7937, 0.9198], ["O", 0.3402, 0.1448, 0.8387], ["Ta", 0.3221, 0.3202, 0.94], ["Ta", 0.364, 0.8403, 0.9438], ["O", 0.7904, 0.8392, 0.6555], ["O", 0.9765, 0.9829, 0.9616], ["Ta", 0.5092, 0.6573, 0.9361], ["O", 0.3805, 0.1282, 0.7816], ["O", 0.5486, 0.0461, 0.8416], ["Ta", 0.0305, 0.2414, 0.7786], ["O", 0.6561, 0.9221, 0.7425], ["O", 0.2858, 0.8609, 0.91], ["O", 0.2052, 0.8117, 0.9636], ["O", 0.3162, 0.898, 0.8132], ["O", 0.6783, 0.8015, 0.962], ["Ta", 0.8383, 0.4233, 0.8077], ["O", 0.8607, 0.161, 0.9644], ["Ta", 0.1953, 0.7074, 0.8225], ["O", 0.4763, 0.3645, 0.6974], ["O", 0.6375, 0.267, 0.8161], ["O", 0.3304, 0.3569, 0.6539], ["Ta", 0.3153, 0.4971, 0.6317]]}, "definitions": "The barrier for holes is the channel's valence edge less the insulator's, and that for electrons is the insulator's conduction edge less the channel's. By our own rule, the glass's valence edge passes over one filled level for every 20 anions, which in oxides usually puts it 0.2 to 0.7 eV under the highest, and with nitrogen can put it further. Its conduction edge passes over up to as many empty levels that are spread over fewer than ten atoms.", "run_times": ["r²SCAN and HSE06 on the channel's crystal (4 atoms): 11 s on 16 vCPUs (Intel Xeon).", "melt, quench and vibrations of the glass with PET-MAD, 6 runs (100 atoms): 2,168 to 2,248 s each on 4 vCPUs (AMD EPYC).", "r²SCAN relaxation of the glass in the DFT code, 6 runs (100 atoms): 132 to 803 s each on 16 vCPUs (AMD EPYC, Intel Xeon).", "levels of the glass in the DFT code, once with HSE06 and twice with dielectric-dependent PBE0, 6 runs (100 atoms): 270 to 568 s each on 16 vCPUs (AMD EPYC, Intel Xeon).", "melt and quench of the insulator on the channel with PET-MAD, 10 runs (284 atoms): 1,130 to 1,879 s each on 16 vCPUs (AMD EPYC).", "r²SCAN relaxation of the stack in the DFT code, 10 runs (374 atoms): 393 to 1,088 s each on 16 vCPUs (AMD EPYC, Intel Xeon)."]}